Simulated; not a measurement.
{"formula": "Mg2Pd2Si3", "space_group": "C2/m", "property": "plasma frequency and Fermi velocity", "method": {"name": "r²SCAN", "program": "The DFT code and BoltzTraP2 26.3.1", "known_error": "In our tests on 28 metals, its plasma frequencies missed the measured ones by 13% in the median and were mostly too high, most of all in the magnets Fe and FeSn, at 1.7 and 2.6 times the measured."}, "notes": ["BoltzTraP2 interpolated the bands from 518 irreducible k-points. The sums over the Fermi surface are at 300 K, without spin–orbit coupling. The plasma frequency is Drude's, unscreened. All electrons are taken to have one mean free path λ, which isn't calculated. Correlations that make electrons heavier are left out."], "structure": {"cell": {"a": 9.49, "b": 4.05, "c": 6.391, "beta": 115.25}, "sites": [["Mg", "4i", 0.3402, 0, 0.2042], ["Pd", "4i", 0.3669, 0, 0.7752], ["Si", "2a", 0, 0, 0], ["Si", "4i", 0.1083, 0, 0.4492]], "relaxed_in": "r²SCAN", "starting_structure": "a calculated one from the Alexandria database"}, "values": {"plasma_frequency_eV": 5.56, "rms_fermi_velocity_1e5_m_per_s": 8.2, "resistivity_times_mean_free_path_1e-16_ohm_m2": 13.6, "lowest_plasma_frequency_eV": 5.34, "highest_plasma_frequency_eV": 5.75, "resistivity_times_mean_free_path_along_best_axis_1e-16_ohm_m2": 12.8, "resistivity_times_mean_free_path_along_worst_axis_1e-16_ohm_m2": 15.1}, "ground_state": {"method": "r²SCAN", "program": "dft", "energy_above_hull_meV_per_atom": 108, "magnetic_order": "none"}, "notes_on_the_results": {"notes": ["The plasma frequency is 5.75 eV along b, 5.57 at 12° from the normal to the bc plane and 5.34 at 12° from c, with a root mean square of 5.56. On their own k-mesh, these sums have 0.28 states per eV and atom at the Fermi level.", "The resistivity times λ is 12.8 × 10⁻¹⁶ Ω m² along b, 13.1 at 3° from the normal to the bc plane and 15.1 at 3° from c, with a harmonic mean of 13.6."]}, "run_times": {"this_property": ["r²SCAN single point with band energies, 3 runs (7 atoms, 450 k-points): from 5 s (bands at 199 k-points) to 11 s (bands at 320 k-points) on 16 vCPUs (AMD EPYC), summing to 23 s.", "BoltzTraP2, band interpolation and Boltzmann transport, 2 runs (7 atoms, 3 bands): 10 s (518 irreducible k-points) and 11 s (199 irreducible k-points) on 4 vCPUs (Intel Xeon).", "Together these used 7.5 vCPU-minutes."]}}